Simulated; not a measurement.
{"formula": "Y2Cu3Au", "space_group": "Fmmm", "property": "Mössbauer parameters", "of": {"nucleus": "197Au"}, "method": {"name": "r²SCAN", "program": "dft", "known_error": "Those of linear gold(I) were 11 to 38% too small, and those of square-planar gold(III) up to 1.9 mm/s off, most of all where the measured one is near zero."}, "notes": ["Spin–orbit coupling is left out, which can move the gradients at and beside Au. In our tests it moved some heavy elements' by next to nothing, and Bi's in Bi₂Se₃ by over half.", "The line was fitted to shifts from −1.47 to +2.45 mm/s, so one outside that range may be further off."], "values": {"sites": {"Au": {"isomer_shift_mm_per_s": null, "quadrupole_splitting_mm_per_s": 3.5, "Vzz_1e21_V_per_m2": 32.9, "asymmetry": 0.05, "Vzz_axis": "along a"}}}, "structure": {"cell": {"a": 7.122, "b": 8.633, "c": 14.931}, "sites": [["Y", "8f", 0.25, 0.25, 0.25], ["Y", "8g", 0.2484, 0, 0], ["Cu", "8i", 0, 0, 0.161], ["Cu", "16m", 0, 0.2419, 0.0807], ["Au", "8i", 0, 0, 0.3331]], "relaxed_in": "r²SCAN", "starting_structure": "a calculated one from the Alexandria database"}, "ground_state": {"method": "r²SCAN", "program": "dft", "energy_above_hull_meV_per_atom": 47, "magnetic_order": "none"}, "notes_on_the_results": {"notes": ["The parameters are for atoms at rest. Velocities are for the γ ray of 77.3 keV. The splitting has the sign of eQVzz, for the ground level's tabulated quadrupole moment Q of +547 mb (Stone, IAEA, INDC(NDS)-0833, 2021).", "At Au the isomer shift comes out as +6.27 mm/s.", "By Löwdin's projections in the DFT code, Au's d orbitals hold 9.62 electrons, and dxy + dx²−y² − (dxz + dyz)/2 − dz² is −0.02, with z along the axis of Vzz. These counts move charge from anions to cations, so they compare only between sites with like neighbours, and to about 0.03 electron. A positive imbalance makes Vzz more positive, but uneven p orbitals, which aren't counted, often outweigh it.", "The isomer shift is against a source in Pt, from the density at the nucleus by a straight line that is fitted to the measured shifts of 12 sites. It misses those by nearly a fifth of their range, so the shift isn't given as a value."]}, "run_times": {"this_property": ["r²SCAN single point with electric field gradients (12 atoms, 972 k-points): 94 s on 4 vCPUs (Intel Xeon).", "r²SCAN single point with electric field gradients on a coarser k-mesh as a check (12 atoms, 384 k-points): 54 s on 4 vCPUs (Intel Xeon).", "r²SCAN single point (12 atoms, 384 k-points): 2.1 min on 4 vCPUs (Intel Xeon).", "Together these used 18 vCPU-minutes."]}}